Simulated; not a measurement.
{"formula": "Sr2Zn2O2SeS", "space_group": "P3m1", "property": "orbital make-up of the electronic states", "method": {"name": "r²SCAN, with Löwdin's projections of the states", "program": "our DFT code", "known_error": "In our tests on 61 crystals, our DFT code and VASP agreed within 0.05 eV on a centre and 1 point on a share nine times in ten, but another choice of orbitals often changes a share by 10 to 60% of itself, and typically moves a centre by 0.1 eV, or by 0.3 for an early metal's d and 0.7 for a metal's p."}, "notes": ["Our DFT code projects the states on free atoms' orbitals, made orthogonal by Löwdin's method, and our own script averages over energy, so counts and shares are approximate.", "A shell's centre is the mean energy of the middle 80% of its filled states, over all its element's atoms, and its marks are the means around their 10% and 90% points. Its count includes its share of the bonds, so a formally empty shell has one too.", "What a shell has below the lowest energy that is counted, as in the 2s bands of N, O and F, is left out, so its count can be short.", "In our tests against measurement (in arXiv:1505.05245 and arXiv:2007.11150), r²SCAN put the d states of Zn and Cd 1.6 to 3.2 eV too high.", "Energies are from the valence-band top, and states are counted down to −12 eV, or −17 for Zn 3d. A shell may have gaps between its marks, so its centre is a mean and needn't be a level. Weight in a distant band can pull a mark far out, and the centre too.", "The shares of the highest filled and the lowest empty state are means over any states that are degenerate with them. Those within 0.3 eV can differ, since a flatter band nearby can outweigh that state.", "The empty d shell of Sr is projected on for the shares, and not for the counts.", "The d shell of Sr is wide enough to take in part of the neighbours' states, so its weight in the filled states can be too high.", "These states are calculated without spin–orbit coupling, which would split Se 4p.", "The remaining notes are on the crystal's structure and ground state.", "The gap in r²SCAN is typically 20 to 30% too narrow, by our tests."], "caution": "Some of these results are doubtful; see the notes after them.", "values": {"filled_shells": {"Zn 3d": {"electrons_per_atom": 10.0, "centre_eV": -5.85, "lower_mark_eV": -6.1, "upper_mark_eV": -4.9}, "O 2p": {"electrons_per_atom": 5.4, "centre_eV": -1.69, "lower_mark_eV": -3.8, "upper_mark_eV": -0.8}, "Se 4p": {"electrons_per_atom": 5.3, "centre_eV": -1.99, "lower_mark_eV": -4.6, "upper_mark_eV": -0.6}, "S 3p": {"electrons_per_atom": 5.3, "centre_eV": -2.39, "lower_mark_eV": -5.0, "upper_mark_eV": -0.9}}, "shares_within_0.3_eV_of_the_valence_band_top_percent": {"Se 4p": 80, "O 2p": 8, "Zn 3d": 6, "Sr 4d": 2, "S 3p": 1, "the rest": 2}, "shares_within_0.3_eV_of_the_conduction_band_bottom_percent": {"S 3p": 4, "O 2p": 4, "Sr 4d": 3, "Se 4p": 1, "the rest": 87}, "shares_of_the_highest_filled_state_percent": {"Se 4p": 84, "Zn 3d": 6, "O 2p": 6, "S 3p": 1, "Sr 4d": 1, "the rest": 2}, "shares_of_the_lowest_empty_state_percent": {"O 2p": 3, "Sr 4d": 2, "S 3p": 2, "Se 4p": 1, "the rest": 92}}, "structure": {"cell": {"a": 3.968, "c": 11.684}, "sites": [["Sr", "1a", 0, 0, 0], ["Sr", "1b", "1/3", "2/3", 0.4887], ["Zn", "1c", "2/3", "1/3", 0.2643], ["Zn", "1c", "2/3", "1/3", 0.7754], ["O", "1c", "2/3", "1/3", 0.4257], ["O", "1c", "2/3", "1/3", 0.9369], ["Se", "1a", 0, 0, 0.6931], ["S", "1b", "1/3", "2/3", 0.1945]], "relaxed_in": "r²SCAN", "starting_structure": "a calculated one from the Open Quantum Materials Database"}, "ground_state": {"method": "r²SCAN", "program": "our DFT code", "energy_above_hull_meV_per_atom": 3, "magnetic_order": "none"}, "notes_on_the_results": {"notes": ["The rest of the states lies in shells that aren't named, such as most elements' outer s, or in no orbital, as between the atoms. At the conduction-band bottom it is so large that the named shells are a poor description. Most metals' empty p shells aren't projected on, so their neighbours' counts and shares take in part of that weight."]}, "run_times": {"this_property": ["Our DFT code, r²SCAN single point with density of states, 2 runs (8 atoms, 147 k-points, 1,280-point k-mesh for the density of states): 13 to 18 s each on 16 vCPUs (AMD EPYC).", "Of these, the runs added for the analysis of the shells (methods run: r²SCAN) used 4.8 vCPU-minutes.", "Of these, the runs added for the analysis of the band edges (methods run: r²SCAN) used 3.5 vCPU-minutes.", "A calculation may also rest on runs that weren't added for it."]}}